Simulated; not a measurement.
{"material": "amorphous Si₀.₆La₀.₄O₁.₈ on 4H-SiC", "family": "amorphous insulators on GaN and silicon carbide", "design": {"channel": "4H-SiC", "host": "Si", "guest": "La", "share": 0.4, "nitrogen": 0}, "what": "one periodic stack of amorphous Si₀.₆La₀.₄O₁.₈ and 4H-SiC(0001), with two interfaces", "formula": "La14C120H24O75Si141", "method": "Quenched from the melt with the learned potential PET-MAD, and partly relaxed in r²SCAN with the channel's inner planes held. The barriers use this stack's line-up, HSE06 edges for the channel, and dielectric-dependent PBE0 edges for the vibrating glass. The channel is two mirrored halves, whose backs are capped with hydrogen and face each other across a gap.", "check_against_measurements": {"summary": "Barriers for holes were compared with 18 photoemission values from three groups, mostly of simple oxides on GaN. A change of insulator within one group's values was 0.63 eV off, against 1.03 eV for predicting no change, but among the metal oxides alone it was hardly better than predicting no change. Barriers for electrons failed the same check (1.6 eV off, no better than no change), and oxynitrides, the interface's own dipole and the other properties are unchecked.", "properties": {"barrier for holes": {"bar": "missed, with an error in a change of 0.63 eV, where 0.5 was allowed and predicting no change gives 1.03", "least_change_taken_as_resolved": "0.65 eV"}}, "failed": {"barrier for electrons": "an error in a change of 1.63 eV, against a bar of 0.50 and 1.60 for predicting no change"}}, "known_limit": "Against 12 measured cases on GaN and SiC, ten of this method's conduction edges were within about 0.8 eV, as often high as low. MgO's was about 3 eV too low, and that of an oxide of Al and Ti 1.5 eV too high. So a change in the barrier for electrons between insulators was no better than predicting none.", "caveats": ["By our own rule, a cell is partly crystallised if its cations' strongest Bragg peak is over half a perfect crystal's. Glassy ones have 0.15 to 0.4 of it, and some lie between.", "The hybrid's gaps of these glasses can miss those of real films by about 2 eV either way. Silica's is 9.9 eV against a measured 8.9 (Afanas'ev and Stesmans, 2000), and MgO's barriers on GaN are 2.3 eV for holes and 0.1 for electrons, against a measured 1.2 and 2.8 (Supardan and colleagues, 2019)."], "against_photoemission": "This very pair wasn't compared. In the check's SiO₂ on 4H-SiC, the insulator's conduction edge over the channel's valence edge is 0.13 eV above one group's measured value, and the barrier for holes is 0.88 eV above one group's measured value. This design may miss by another amount.", "quench_ps": 13.8, "partly_crystallised": false, "strongest_bragg_peak_of_the_cations": 0.258, "barriers_ev": {"electrons": 2.022, "holes": 2.195}, "r2scan_gap_at_one_k_point_ev": 2.805, "largest_force_left_ev_angstrom": 0.128, "structure_from_learned_potential": {"lattice_angstrom": [[9.228, 5.328, 0.0], [-9.228, 5.328, 0.0], [0.0, 0.0, 46.259]], "sites_fractional": [["Si", 0.0003, 0.5053, 0.5912], ["Si", 0.1646, 0.8346, 0.5904], ["Si", 0.0015, 0.0081, 0.5919], ["Si", 0.1679, 0.3376, 0.5916], ["Si", 0.3329, 0.6747, 0.5951], ["Si", 0.3297, 0.1695, 0.5919], ["Si", 0.4953, 0.5011, 0.5921], ["Si", 0.6698, 0.8351, 0.5952], ["Si", 0.4995, 0.003, 0.5912], ["Si", 0.6645, 0.3383, 0.5898], ["Si", 0.8346, 0.67, 0.5917], ["Si", 0.8258, 0.1699, 0.593], ["C", 0.1666, 0.6696, 0.5779], ["C", 0.332, 0.0022, 0.5792], ["C", 0.1664, 0.1705, 0.5774], ["C", 0.3312, 0.5063, 0.5792], ["C", 0.5031, 0.837, 0.5802], ["C", 0.4962, 0.3342, 0.5782], ["C", 0.667, 0.6685, 0.5796], ["C", 0.8325, 0.0053, 0.5802], ["C", 0.6643, 0.1699, 0.5776], ["C", 0.8329, 0.5037, 0.578], ["C", 0.9986, 0.8386, 0.5787], ["C", 0.9968, 0.3348, 0.5803], ["Si", 0.1672, 0.6669, 0.5377], ["Si", 0.3331, 0.0003, 0.5378], ["Si", 0.1668, 0.1673, 0.5373], ["Si", 0.3329, 0.5016, 0.5383], ["Si", 0.5007, 0.8334, 0.5387], ["Si", 0.4989, 0.3333, 0.5376], ["Si", 0.6667, 0.6672, 0.5384], ["Si", 0.8328, 0.0009, 0.5385], ["Si", 0.6665, 0.1667, 0.5373], ["Si", 0.8333, 0.5009, 0.5374], ["Si", 0.9994, 0.8342, 0.5377], ["Si", 0.9993, 0.3333, 0.5383], ["C", 0.1667, 0.5, 0.5245], ["C", 0.3333, 0.8333, 0.5245], ["C", 0.1667, 1.0, 0.5245], ["C", 0.3333, 0.3333, 0.5245], ["C", 0.5, 0.6667, 0.5245], ["C", 0.5, 0.1667, 0.5245], ["C", 0.6667, 0.5, 0.5245], ["C", 0.8333, 0.8333, 0.5245], ["C", 0.6667, 1.0, 0.5245], ["C", 0.8333, 0.3333, 0.5245], ["C", 0.0, 0.6667, 0.5245], ["C", 0.0, 0.1667, 0.5245], ["Si", 0.1667, 0.5, 0.4835], ["Si", 0.3333, 0.8333, 0.4835], ["Si", 0.1667, 1.0, 0.4835], ["Si", 0.3333, 0.3333, 0.4835], ["Si", 0.5, 0.6667, 0.4835], ["Si", 0.5, 0.1667, 0.4835], ["Si", 0.6667, 0.5, 0.4835], ["Si", 0.8333, 0.8333, 0.4835], ["Si", 0.6667, 1.0, 0.4835], ["Si", 0.8333, 0.3333, 0.4835], ["Si", 0.0, 0.6667, 0.4835], ["Si", 0.0, 0.1667, 0.4835], ["C", 0.1667, 0.6667, 0.4699], ["C", 0.3333, 0.0, 0.4699], ["C", 0.1667, 0.1667, 0.4699], ["C", 0.3333, 0.5, 0.4699], ["C", 0.5, 0.8333, 0.4699], ["C", 0.5, 0.3333, 0.4699], ["C", 0.6667, 0.6667, 0.4699], ["C", 0.8333, 0.0, 0.4699], ["C", 0.6667, 0.1667, 0.4699], ["C", 0.8333, 0.5, 0.4699], ["C", 0.0, 0.8333, 0.4699], ["C", 0.0, 0.3333, 0.4699], ["Si", 0.1667, 0.6667, 0.4291], ["Si", 0.3333, 0.0, 0.4291], ["Si", 0.1667, 0.1667, 0.4291], ["Si", 0.3333, 0.5, 0.4291], ["Si", 0.5, 0.8333, 0.4291], ["Si", 0.5, 0.3333, 0.4291], ["Si", 0.6667, 0.6667, 0.4291], ["Si", 0.8333, 0.0, 0.4291], ["Si", 0.6667, 0.1667, 0.4291], ["Si", 0.8333, 0.5, 0.4291], ["Si", 0.0, 0.8333, 0.4291], ["Si", 0.0, 0.3333, 0.4291], ["C", 1.0, 0.5, 0.4156], ["C", 0.1667, 0.8333, 0.4156], ["C", 0.0, 0.0, 0.4156], ["C", 0.1667, 0.3333, 0.4156], ["C", 0.3333, 0.6667, 0.4156], ["C", 0.3333, 0.1667, 0.4156], ["C", 0.5, 0.5, 0.4156], ["C", 0.6667, 0.8333, 0.4156], ["C", 0.5, 1.0, 0.4156], ["C", 0.6667, 0.3333, 0.4156], ["C", 0.8333, 0.6667, 0.4156], ["C", 0.8333, 0.1667, 0.4156], ["Si", 1.0, 0.5, 0.3747], ["Si", 0.1667, 0.8333, 0.3747], ["Si", 0.0, 0.0, 0.3747], ["Si", 0.1667, 0.3333, 0.3747], ["Si", 0.3333, 0.6667, 0.3747], ["Si", 0.3333, 0.1667, 0.3747], ["Si", 0.5, 0.5, 0.3747], ["Si", 0.6667, 0.8333, 0.3747], ["Si", 0.5, 1.0, 0.3747], ["Si", 0.6667, 0.3333, 0.3747], ["Si", 0.8333, 0.6667, 0.3747], ["Si", 0.8333, 0.1667, 0.3747], ["C", 0.1667, 0.6667, 0.3611], ["C", 0.3333, 0.0, 0.3611], ["C", 0.1667, 0.1667, 0.3611], ["C", 0.3333, 0.5, 0.3611], ["C", 0.5, 0.8333, 0.3611], ["C", 0.5, 0.3333, 0.3611], ["C", 0.6667, 0.6667, 0.3611], ["C", 0.8333, 0.0, 0.3611], ["C", 0.6667, 0.1667, 0.3611], ["C", 0.8333, 0.5, 0.3611], ["C", 0.0, 0.8333, 0.3611], ["C", 0.0, 0.3333, 0.3611], ["H", 0.1667, 0.6667, 0.3379], ["H", 0.3333, 0.0, 0.3379], ["H", 0.1667, 0.1667, 0.3379], ["H", 0.3333, 0.5, 0.3379], ["H", 0.5, 0.8333, 0.3379], ["H", 0.5, 0.3333, 0.3379], ["H", 0.6667, 0.6667, 0.3379], ["H", 0.8333, 0.0, 0.3379], ["H", 0.6667, 0.1667, 0.3379], ["H", 0.8333, 0.5, 0.3379], ["H", 0.0, 0.8333, 0.3379], ["H", 0.0, 0.3333, 0.3379], ["Si", 0.0073, 0.5121, 0.9972], ["Si", 0.1709, 0.8359, 0.0018], ["Si", 0.0009, 0.0005, 0.9989], ["Si", 0.171, 0.3317, 0.998], ["Si", 0.3348, 0.666, 0.0022], ["Si", 0.3373, 0.1755, 0.9997], ["Si", 0.5044, 0.5043, 0.0026], ["Si", 0.6674, 0.8304, 0.9998], ["Si", 0.5041, 0.0001, 1.0], ["Si", 0.6694, 0.3404, 1.0], ["Si", 0.8343, 0.6691, 0.0023], ["Si", 0.8309, 0.1647, 0.9975], ["C", 0.1686, 0.6689, 0.0146], ["C", 0.3385, 0.0062, 0.0123], ["C", 0.1681, 0.1671, 0.0133], ["C", 0.3338, 0.4975, 0.0141], ["C", 0.5026, 0.8352, 0.014], ["C", 0.5029, 0.336, 0.0144], ["C", 0.6692, 0.6689, 0.0157], ["C", 0.8339, 0.0017, 0.0127], ["C", 0.6686, 0.1705, 0.0122], ["C", 0.8383, 0.5024, 0.0134], ["C", 0.0026, 0.8351, 0.0137], ["C", 0.002, 0.3367, 0.009], ["Si", 0.1661, 0.6664, 0.0549], ["Si", 0.3345, 0.0015, 0.0543], ["Si", 0.1669, 0.1669, 0.0542], ["Si", 0.333, 0.4988, 0.0547], ["Si", 0.5008, 0.834, 0.0546], ["Si", 0.5003, 0.3335, 0.0549], ["Si", 0.667, 0.6674, 0.0555], ["Si", 0.8334, 0.0006, 0.0538], ["Si", 0.6672, 0.1673, 0.054], ["Si", 0.8346, 0.5002, 0.0544], ["Si", 0.0002, 0.8338, 0.0546], ["Si", 0.0003, 0.334, 0.0529], ["C", 0.1667, 0.5, 0.0679], ["C", 0.3333, 0.8333, 0.0679], ["C", 0.1667, 1.0, 0.0679], ["C", 0.3333, 0.3333, 0.0679], ["C", 0.5, 0.6667, 0.0679], ["C", 0.5, 0.1667, 0.0679], ["C", 0.6667, 0.5, 0.0679], ["C", 0.8333, 0.8333, 0.0679], ["C", 0.6667, 1.0, 0.0679], ["C", 0.8333, 0.3333, 0.0679], ["C", 0.0, 0.6667, 0.0679], ["C", 0.0, 0.1667, 0.0679], ["Si", 0.1667, 0.5, 0.1089], ["Si", 0.3333, 0.8333, 0.1089], ["Si", 0.1667, 1.0, 0.1089], ["Si", 0.3333, 0.3333, 0.1089], ["Si", 0.5, 0.6667, 0.1089], ["Si", 0.5, 0.1667, 0.1089], ["Si", 0.6667, 0.5, 0.1089], ["Si", 0.8333, 0.8333, 0.1089], ["Si", 0.6667, 1.0, 0.1089], ["Si", 0.8333, 0.3333, 0.1089], ["Si", 0.0, 0.6667, 0.1089], ["Si", 0.0, 0.1667, 0.1089], ["C", 0.1667, 0.6667, 0.1225], ["C", 0.3333, 0.0, 0.1225], ["C", 0.1667, 0.1667, 0.1225], ["C", 0.3333, 0.5, 0.1225], ["C", 0.5, 0.8333, 0.1225], ["C", 0.5, 0.3333, 0.1225], ["C", 0.6667, 0.6667, 0.1225], ["C", 0.8333, 0.0, 0.1225], ["C", 0.6667, 0.1667, 0.1225], ["C", 0.8333, 0.5, 0.1225], ["C", 0.0, 0.8333, 0.1225], ["C", 0.0, 0.3333, 0.1225], ["Si", 0.1667, 0.6667, 0.1633], ["Si", 0.3333, 0.0, 0.1633], ["Si", 0.1667, 0.1667, 0.1633], ["Si", 0.3333, 0.5, 0.1633], ["Si", 0.5, 0.8333, 0.1633], ["Si", 0.5, 0.3333, 0.1633], ["Si", 0.6667, 0.6667, 0.1633], ["Si", 0.8333, 0.0, 0.1633], ["Si", 0.6667, 0.1667, 0.1633], ["Si", 0.8333, 0.5, 0.1633], ["Si", 0.0, 0.8333, 0.1633], ["Si", 0.0, 0.3333, 0.1633], ["C", 1.0, 0.5, 0.1768], ["C", 0.1667, 0.8333, 0.1768], ["C", 0.0, 0.0, 0.1768], ["C", 0.1667, 0.3333, 0.1768], ["C", 0.3333, 0.6667, 0.1768], ["C", 0.3333, 0.1667, 0.1768], ["C", 0.5, 0.5, 0.1768], ["C", 0.6667, 0.8333, 0.1768], ["C", 0.5, 1.0, 0.1768], ["C", 0.6667, 0.3333, 0.1768], ["C", 0.8333, 0.6667, 0.1768], ["C", 0.8333, 0.1667, 0.1768], ["Si", 1.0, 0.5, 0.2177], ["Si", 0.1667, 0.8333, 0.2177], ["Si", 0.0, 0.0, 0.2177], ["Si", 0.1667, 0.3333, 0.2177], ["Si", 0.3333, 0.6667, 0.2177], ["Si", 0.3333, 0.1667, 0.2177], ["Si", 0.5, 0.5, 0.2177], ["Si", 0.6667, 0.8333, 0.2177], ["Si", 0.5, 1.0, 0.2177], ["Si", 0.6667, 0.3333, 0.2177], ["Si", 0.8333, 0.6667, 0.2177], ["Si", 0.8333, 0.1667, 0.2177], ["C", 0.1667, 0.6667, 0.2314], ["C", 0.3333, 0.0, 0.2314], ["C", 0.1667, 0.1667, 0.2314], ["C", 0.3333, 0.5, 0.2314], ["C", 0.5, 0.8333, 0.2314], ["C", 0.5, 0.3333, 0.2314], ["C", 0.6667, 0.6667, 0.2314], ["C", 0.8333, 0.0, 0.2314], ["C", 0.6667, 0.1667, 0.2314], ["C", 0.8333, 0.5, 0.2314], ["C", 0.0, 0.8333, 0.2314], ["C", 0.0, 0.3333, 0.2314], ["H", 0.1667, 0.6667, 0.2545], ["H", 0.3333, 0.0, 0.2545], ["H", 0.1667, 0.1667, 0.2545], ["H", 0.3333, 0.5, 0.2545], ["H", 0.5, 0.8333, 0.2545], ["H", 0.5, 0.3333, 0.2545], ["H", 0.6667, 0.6667, 0.2545], ["H", 0.8333, 0.0, 0.2545], ["H", 0.6667, 0.1667, 0.2545], ["H", 0.8333, 0.5, 0.2545], ["H", 0.0, 0.8333, 0.2545], ["H", 0.0, 0.3333, 0.2545], ["O", 0.7162, 0.4665, 0.839], ["O", 0.278, 0.9069, 0.7123], ["O", 0.4566, 0.6105, 0.6926], ["Si", 0.6451, 0.1837, 0.6407], ["O", 0.4703, 0.9947, 0.8184], ["O", 0.6942, 0.8364, 0.6297], ["O", 0.147, 0.8201, 0.626], ["O", 0.1843, 0.8358, 0.9664], ["O", 0.476, 0.3458, 0.6905], ["O", 0.4942, 0.0092, 0.8749], ["Si", 0.0705, 0.165, 0.7628], ["Si", 0.6075, 0.3136, 0.6957], ["O", 0.4817, 0.2352, 0.8846], ["O", 0.7524, 0.4657, 0.6886], ["Si", 0.8709, 0.8759, 0.8585], ["O", 0.9809, 0.561, 0.8579], ["La", 0.8069, 0.1015, 0.8034], ["La", 0.8385, 0.0155, 0.6681], ["O", 0.3054, 0.1643, 0.6276], ["O", 0.7359, 0.7964, 0.6935], ["O", 0.8151, 0.468, 0.7623], ["O", 0.9865, 0.8199, 0.8465], ["La", 0.3283, 0.0027, 0.9288], ["O", 0.028, 0.762, 0.9218], ["Si", 0.1717, 0.1804, 0.6417], ["Si", 0.41, 0.9013, 0.8481], ["O", 0.0224, 0.1979, 0.7311], ["O", 0.7403, 0.751, 0.8763], ["O", 0.3107, 0.3406, 0.8506], ["Si", 0.5971, 0.1801, 0.8859], ["O", 0.0231, 0.5529, 0.9616], ["O", 0.7502, 0.2779, 0.8697], ["Si", 0.2217, 0.8669, 0.7453], ["O", 0.8013, 0.1463, 0.9618], ["O", 0.3467, 0.1972, 0.9635], ["Si", 0.7005, 0.2994, 0.7579], ["O", 0.4623, 0.7834, 0.8464], ["O", 0.6765, 0.5597, 0.9196], ["O", 0.2354, 0.832, 0.8534], ["Si", 0.2764, 0.2768, 0.9395], ["O", 0.5928, 0.1845, 0.6732], ["La", 0.4534, 0.6764, 0.9306], ["O", 0.0214, 0.0342, 0.6278], ["Si", 0.8297, 0.4139, 0.8455], ["O", 0.9726, 0.0074, 0.8798], ["Si", 0.1104, 0.6999, 0.9412], ["O", 0.291, 0.5764, 0.8098], ["La", 0.9541, 0.6184, 0.7199], ["O", 0.144, 0.1813, 0.6752], ["O", 0.3303, 0.6986, 0.6292], ["Si", 0.553, 0.6954, 0.7613], ["O", 0.6586, 0.8105, 0.9653], ["O", 0.9992, 0.9933, 0.9644], ["La", 0.2975, 0.3709, 0.7133], ["O", 0.8329, 0.9296, 0.8285], ["O", 0.6206, 0.1581, 0.9201], ["Si", 0.6606, 0.0545, 0.9409], ["O", 0.6049, 0.2629, 0.7287], ["O", 0.0568, 0.8442, 0.7491], ["O", 0.5239, 0.5091, 0.9671], ["O", 0.6634, 0.3292, 0.6255], ["O", 0.4884, 0.489, 0.6263], ["Si", 0.9135, 0.2628, 0.7245], ["La", 0.3462, 0.3725, 0.8009], ["La", 0.2238, 0.1274, 0.8653], ["O", 0.07, 0.2761, 0.7877], ["O", 0.0497, 0.6921, 0.6733], ["O", 0.0176, 0.4355, 0.7262], ["O", 0.3281, 0.653, 0.968], ["O", 0.937, 0.0142, 0.774], ["O", 0.1852, 0.3187, 0.9627], ["O", 0.9992, 0.5249, 0.6265], ["La", 0.0807, 0.5141, 0.7835], ["O", 0.563, 0.805, 0.7357], ["La", 0.562, 0.4947, 0.8712], ["O", 0.1675, 0.3181, 0.6268], ["La", 0.3404, 0.8545, 0.6685], ["O", 0.3659, 0.4161, 0.9191], ["O", 0.0591, 0.6981, 0.8083], ["Si", 0.4238, 0.0837, 0.7954], ["O", 0.8771, 0.3419, 0.8196], ["O", 0.7998, 0.2166, 0.7536], ["O", 0.8142, 0.6556, 0.9668], ["O", 0.6975, 0.6839, 0.7623], ["La", 0.8952, 0.7849, 0.7892], ["La", 0.8656, 0.8554, 0.9265], ["O", 0.7888, 0.1694, 0.6297], ["O", 0.5864, 0.2104, 0.7839], ["Si", 0.4575, 0.6852, 0.8186], ["Si", 0.6693, 0.5148, 0.9523], ["O", 0.209, 0.1346, 0.918], ["O", 0.4129, 0.5332, 0.7571], ["O", 0.3355, 0.9806, 0.7689], ["O", 0.1846, 0.6998, 0.7504], ["O", 0.669, 0.3694, 0.9644], ["O", 0.3385, 0.1455, 0.8135], ["O", 0.5091, 0.0325, 0.6272], ["O", 0.8364, 0.194, 0.6949], ["O", 0.5144, 0.9994, 0.9634], ["Si", 0.0099, 0.6705, 0.6403], ["Si", 0.0645, 0.7206, 0.8427], ["O", 0.5465, 0.7867, 0.7904], ["O", 0.861, 0.6693, 0.628], ["O", 0.6538, 0.9343, 0.9197], ["O", 0.2376, 0.215, 0.7567], ["Si", 0.5756, 0.7762, 0.7019], ["La", 0.6355, 0.5839, 0.6627], ["O", 0.2554, 0.7403, 0.9222], ["O", 0.533, 0.5909, 0.8255], ["O", 0.5674, 0.8973, 0.6823]]}, "structure_after_r2scan": {"lattice_angstrom": [[9.228, 5.328, 0.0], [-9.228, 5.328, 0.0], [0.0, 0.0, 46.259]], "sites_fractional": [["Si", 0.9994, 0.5031, 0.5914], ["Si", 0.1633, 0.8322, 0.5908], ["Si", 0.9998, 0.0049, 0.5915], ["Si", 0.167, 0.3351, 0.5921], ["Si", 0.3318, 0.6721, 0.5952], ["Si", 0.3288, 0.1674, 0.5921], ["Si", 0.496, 0.4999, 0.5927], ["Si", 0.6684, 0.8334, 0.5948], ["Si", 0.4981, 0.0, 0.5909], ["Si", 0.6632, 0.3349, 0.5905], ["Si", 0.8322, 0.6674, 0.5919], ["Si", 0.8259, 0.167, 0.593], ["C", 0.1656, 0.6676, 0.578], ["C", 0.3306, 0.0002, 0.5793], ["C", 0.1655, 0.1685, 0.5775], ["C", 0.3309, 0.5038, 0.5797], ["C", 0.5014, 0.8346, 0.5799], ["C", 0.4962, 0.3325, 0.5786], ["C", 0.6659, 0.6669, 0.5795], ["C", 0.8319, 0.0033, 0.5798], ["C", 0.664, 0.168, 0.5778], ["C", 0.831, 0.5007, 0.5783], ["C", 0.9974, 0.836, 0.5787], ["C", 0.9966, 0.3332, 0.5804], ["Si", 0.167, 0.6666, 0.5378], ["Si", 0.3327, 0.9998, 0.5379], ["Si", 0.1667, 0.1671, 0.5375], ["Si", 0.3329, 0.5012, 0.5386], ["Si", 0.5003, 0.8329, 0.5387], ["Si", 0.4989, 0.333, 0.5379], ["Si", 0.6666, 0.6668, 0.5385], ["Si", 0.8328, 0.0007, 0.5385], ["Si", 0.6665, 0.1665, 0.5374], ["Si", 0.8327, 0.5003, 0.5376], ["Si", 0.9991, 0.8337, 0.5378], ["Si", 0.9993, 0.333, 0.5384], ["C", 0.1667, 0.5, 0.5245], ["C", 0.3333, 0.8333, 0.5245], ["C", 0.1667, 1.0, 0.5245], ["C", 0.3333, 0.3333, 0.5245], ["C", 0.5, 0.6667, 0.5245], ["C", 0.5, 0.1667, 0.5245], ["C", 0.6667, 0.5, 0.5245], ["C", 0.8333, 0.8333, 0.5245], ["C", 0.6667, 1.0, 0.5245], ["C", 0.8333, 0.3333, 0.5245], ["C", 0.0, 0.6667, 0.5245], ["C", 0.0, 0.1667, 0.5245], ["Si", 0.1667, 0.5, 0.4835], ["Si", 0.3333, 0.8333, 0.4835], ["Si", 0.1667, 1.0, 0.4835], ["Si", 0.3333, 0.3333, 0.4835], ["Si", 0.5, 0.6667, 0.4835], ["Si", 0.5, 0.1667, 0.4835], ["Si", 0.6667, 0.5, 0.4835], ["Si", 0.8333, 0.8333, 0.4835], ["Si", 0.6667, 1.0, 0.4835], ["Si", 0.8333, 0.3333, 0.4835], ["Si", 0.0, 0.6667, 0.4835], ["Si", 0.0, 0.1667, 0.4835], ["C", 0.1667, 0.6667, 0.4699], ["C", 0.3333, 0.0, 0.4699], ["C", 0.1667, 0.1667, 0.4699], ["C", 0.3333, 0.5, 0.4699], ["C", 0.5, 0.8333, 0.4699], ["C", 0.5, 0.3333, 0.4699], ["C", 0.6667, 0.6667, 0.4699], ["C", 0.8333, 0.0, 0.4699], ["C", 0.6667, 0.1667, 0.4699], ["C", 0.8333, 0.5, 0.4699], ["C", 0.0, 0.8333, 0.4699], ["C", 0.0, 0.3333, 0.4699], ["Si", 0.1667, 0.6667, 0.4291], ["Si", 0.3333, 0.0, 0.4291], ["Si", 0.1667, 0.1667, 0.4291], ["Si", 0.3333, 0.5, 0.4291], ["Si", 0.5, 0.8333, 0.4291], ["Si", 0.5, 0.3333, 0.4291], ["Si", 0.6667, 0.6667, 0.4291], ["Si", 0.8333, 0.0, 0.4291], ["Si", 0.6667, 0.1667, 0.4291], ["Si", 0.8333, 0.5, 0.4291], ["Si", 0.0, 0.8333, 0.4291], ["Si", 0.0, 0.3333, 0.4291], ["C", 1.0, 0.5, 0.4156], ["C", 0.1667, 0.8333, 0.4156], ["C", 0.0, 0.0, 0.4156], ["C", 0.1667, 0.3333, 0.4156], ["C", 0.3333, 0.6667, 0.4156], ["C", 0.3333, 0.1667, 0.4156], ["C", 0.5, 0.5, 0.4156], ["C", 0.6667, 0.8333, 0.4156], ["C", 0.5, 1.0, 0.4156], ["C", 0.6667, 0.3333, 0.4156], ["C", 0.8333, 0.6667, 0.4156], ["C", 0.8333, 0.1667, 0.4156], ["Si", 1.0, 0.5, 0.3747], ["Si", 0.1667, 0.8333, 0.3747], ["Si", 0.0, 0.0, 0.3747], ["Si", 0.1667, 0.3333, 0.3747], ["Si", 0.3333, 0.6667, 0.3747], ["Si", 0.3333, 0.1667, 0.3747], ["Si", 0.5, 0.5, 0.3747], ["Si", 0.6667, 0.8333, 0.3747], ["Si", 0.5, 1.0, 0.3747], ["Si", 0.6667, 0.3333, 0.3747], ["Si", 0.8333, 0.6667, 0.3747], ["Si", 0.8333, 0.1667, 0.3747], ["C", 0.1667, 0.6667, 0.3611], ["C", 0.3333, 0.0, 0.3611], ["C", 0.1667, 0.1667, 0.3611], ["C", 0.3333, 0.5, 0.3611], ["C", 0.5, 0.8333, 0.3611], ["C", 0.5, 0.3333, 0.3611], ["C", 0.6667, 0.6667, 0.3611], ["C", 0.8333, 0.0, 0.3611], ["C", 0.6667, 0.1667, 0.3611], ["C", 0.8333, 0.5, 0.3611], ["C", 0.0, 0.8333, 0.3611], ["C", 0.0, 0.3333, 0.3611], ["H", 0.1667, 0.6667, 0.3379], ["H", 0.3333, 0.0, 0.3379], ["H", 0.1667, 0.1667, 0.3379], ["H", 0.3333, 0.5, 0.3379], ["H", 0.5, 0.8333, 0.3379], ["H", 0.5, 0.3333, 0.3379], ["H", 0.6667, 0.6667, 0.3379], ["H", 0.8333, 0.0, 0.3379], ["H", 0.6667, 0.1667, 0.3379], ["H", 0.8333, 0.5, 0.3379], ["H", 0.0, 0.8333, 0.3379], ["H", 0.0, 0.3333, 0.3379], ["Si", 0.0068, 0.5087, 0.9974], ["Si", 0.1698, 0.8322, 0.0018], ["Si", 0.9998, 0.9967, 0.9989], ["Si", 0.1704, 0.3284, 0.9977], ["Si", 0.3346, 0.6628, 0.0019], ["Si", 0.3363, 0.1721, 0.9999], ["Si", 0.5043, 0.5012, 0.0027], ["Si", 0.6666, 0.8267, 1.0], ["Si", 0.5038, 0.996, 0.0003], ["Si", 0.6689, 0.3358, 0.0006], ["Si", 0.8333, 0.6653, 0.0023], ["Si", 0.8305, 0.1612, 0.9977], ["C", 0.1688, 0.6661, 0.0146], ["C", 0.3379, 0.003, 0.0122], ["C", 0.167, 0.1642, 0.0133], ["C", 0.3333, 0.4945, 0.014], ["C", 0.5018, 0.8316, 0.0142], ["C", 0.5021, 0.3327, 0.0146], ["C", 0.6689, 0.6659, 0.0158], ["C", 0.8336, 0.9989, 0.0128], ["C", 0.6682, 0.167, 0.0125], ["C", 0.838, 0.4994, 0.0136], ["C", 0.0019, 0.8319, 0.0137], ["C", 0.0016, 0.3337, 0.009], ["Si", 0.1662, 0.6659, 0.0547], ["Si", 0.3344, 0.001, 0.0541], ["Si", 0.1666, 0.1664, 0.054], ["Si", 0.3329, 0.4982, 0.0545], ["Si", 0.5006, 0.8332, 0.0546], ["Si", 0.5, 0.3329, 0.0549], ["Si", 0.667, 0.6669, 0.0554], ["Si", 0.8333, 0.9999, 0.0537], ["Si", 0.6671, 0.1667, 0.054], ["Si", 0.8347, 0.4998, 0.0544], ["Si", 0.9999, 0.833, 0.0545], ["Si", 0.0003, 0.3334, 0.0528], ["C", 0.1667, 0.5, 0.0679], ["C", 0.3333, 0.8333, 0.0679], ["C", 0.1667, 1.0, 0.0679], ["C", 0.3333, 0.3333, 0.0679], ["C", 0.5, 0.6667, 0.0679], ["C", 0.5, 0.1667, 0.0679], ["C", 0.6667, 0.5, 0.0679], ["C", 0.8333, 0.8333, 0.0679], ["C", 0.6667, 1.0, 0.0679], ["C", 0.8333, 0.3333, 0.0679], ["C", 0.0, 0.6667, 0.0679], ["C", 0.0, 0.1667, 0.0679], ["Si", 0.1667, 0.5, 0.1089], ["Si", 0.3333, 0.8333, 0.1089], ["Si", 0.1667, 1.0, 0.1089], ["Si", 0.3333, 0.3333, 0.1089], ["Si", 0.5, 0.6667, 0.1089], ["Si", 0.5, 0.1667, 0.1089], ["Si", 0.6667, 0.5, 0.1089], ["Si", 0.8333, 0.8333, 0.1089], ["Si", 0.6667, 1.0, 0.1089], ["Si", 0.8333, 0.3333, 0.1089], ["Si", 0.0, 0.6667, 0.1089], ["Si", 0.0, 0.1667, 0.1089], ["C", 0.1667, 0.6667, 0.1225], ["C", 0.3333, 0.0, 0.1225], ["C", 0.1667, 0.1667, 0.1225], ["C", 0.3333, 0.5, 0.1225], ["C", 0.5, 0.8333, 0.1225], ["C", 0.5, 0.3333, 0.1225], ["C", 0.6667, 0.6667, 0.1225], ["C", 0.8333, 0.0, 0.1225], ["C", 0.6667, 0.1667, 0.1225], ["C", 0.8333, 0.5, 0.1225], ["C", 0.0, 0.8333, 0.1225], ["C", 0.0, 0.3333, 0.1225], ["Si", 0.1667, 0.6667, 0.1633], ["Si", 0.3333, 0.0, 0.1633], ["Si", 0.1667, 0.1667, 0.1633], ["Si", 0.3333, 0.5, 0.1633], ["Si", 0.5, 0.8333, 0.1633], ["Si", 0.5, 0.3333, 0.1633], ["Si", 0.6667, 0.6667, 0.1633], ["Si", 0.8333, 0.0, 0.1633], ["Si", 0.6667, 0.1667, 0.1633], ["Si", 0.8333, 0.5, 0.1633], ["Si", 0.0, 0.8333, 0.1633], ["Si", 0.0, 0.3333, 0.1633], ["C", 1.0, 0.5, 0.1768], ["C", 0.1667, 0.8333, 0.1768], ["C", 0.0, 0.0, 0.1768], ["C", 0.1667, 0.3333, 0.1768], ["C", 0.3333, 0.6667, 0.1768], ["C", 0.3333, 0.1667, 0.1768], ["C", 0.5, 0.5, 0.1768], ["C", 0.6667, 0.8333, 0.1768], ["C", 0.5, 1.0, 0.1768], ["C", 0.6667, 0.3333, 0.1768], ["C", 0.8333, 0.6667, 0.1768], ["C", 0.8333, 0.1667, 0.1768], ["Si", 1.0, 0.5, 0.2177], ["Si", 0.1667, 0.8333, 0.2177], ["Si", 0.0, 0.0, 0.2177], ["Si", 0.1667, 0.3333, 0.2177], ["Si", 0.3333, 0.6667, 0.2177], ["Si", 0.3333, 0.1667, 0.2177], ["Si", 0.5, 0.5, 0.2177], ["Si", 0.6667, 0.8333, 0.2177], ["Si", 0.5, 1.0, 0.2177], ["Si", 0.6667, 0.3333, 0.2177], ["Si", 0.8333, 0.6667, 0.2177], ["Si", 0.8333, 0.1667, 0.2177], ["C", 0.1667, 0.6667, 0.2314], ["C", 0.3333, 0.0, 0.2314], ["C", 0.1667, 0.1667, 0.2314], ["C", 0.3333, 0.5, 0.2314], ["C", 0.5, 0.8333, 0.2314], ["C", 0.5, 0.3333, 0.2314], ["C", 0.6667, 0.6667, 0.2314], ["C", 0.8333, 0.0, 0.2314], ["C", 0.6667, 0.1667, 0.2314], ["C", 0.8333, 0.5, 0.2314], ["C", 0.0, 0.8333, 0.2314], ["C", 0.0, 0.3333, 0.2314], ["H", 0.1667, 0.6667, 0.2545], ["H", 0.3333, 0.0, 0.2545], ["H", 0.1667, 0.1667, 0.2545], ["H", 0.3333, 0.5, 0.2545], ["H", 0.5, 0.8333, 0.2545], ["H", 0.5, 0.3333, 0.2545], ["H", 0.6667, 0.6667, 0.2545], ["H", 0.8333, 0.0, 0.2545], ["H", 0.6667, 0.1667, 0.2545], ["H", 0.8333, 0.5, 0.2545], ["H", 0.0, 0.8333, 0.2545], ["H", 0.0, 0.3333, 0.2545], ["O", 0.7066, 0.4254, 0.839], ["O", 0.2665, 0.8554, 0.7138], ["O", 0.4484, 0.5732, 0.6943], ["Si", 0.6455, 0.1737, 0.6405], ["O", 0.4617, 0.9533, 0.8199], ["O", 0.6915, 0.8371, 0.6291], ["O", 0.1438, 0.8157, 0.6265], ["O", 0.1818, 0.8297, 0.9665], ["O", 0.4723, 0.3136, 0.693], ["O", 0.4783, 0.9697, 0.8763], ["Si", 0.0652, 0.1115, 0.764], ["Si", 0.603, 0.2805, 0.698], ["O", 0.4713, 0.1988, 0.8849], ["O", 0.7499, 0.4322, 0.6918], ["Si", 0.8559, 0.8307, 0.8582], ["O", 0.9696, 0.5151, 0.8588], ["La", 0.8043, 0.0576, 0.8045], ["La", 0.8277, 0.9845, 0.6681], ["O", 0.3037, 0.1611, 0.6278], ["O", 0.7237, 0.7645, 0.6936], ["O", 0.8123, 0.4264, 0.7617], ["O", 0.9615, 0.7638, 0.8462], ["La", 0.3306, 0.999, 0.9295], ["O", 0.0265, 0.7535, 0.9216], ["Si", 0.1671, 0.1731, 0.6415], ["Si", 0.3954, 0.8602, 0.8494], ["O", 0.9987, 0.1269, 0.7326], ["O", 0.7255, 0.7198, 0.8781], ["O", 0.305, 0.2995, 0.8503], ["Si", 0.5867, 0.1429, 0.8854], ["O", 0.023, 0.5479, 0.9618], ["O", 0.7376, 0.2323, 0.8685], ["Si", 0.2168, 0.8164, 0.7472], ["O", 0.8007, 0.14, 0.9621], ["O", 0.3441, 0.1919, 0.9635], ["Si", 0.6959, 0.2568, 0.7587], ["O", 0.443, 0.7385, 0.8489], ["O", 0.674, 0.5387, 0.9196], ["O", 0.2199, 0.7933, 0.8537], ["Si", 0.2719, 0.2668, 0.9392], ["O", 0.5923, 0.1602, 0.6735], ["La", 0.4534, 0.6677, 0.9304], ["O", 0.018, 0.0281, 0.6275], ["Si", 0.8195, 0.3712, 0.845], ["O", 0.9655, 0.9692, 0.8776], ["Si", 0.1104, 0.6942, 0.9412], ["O", 0.2758, 0.5221, 0.8139], ["La", 0.9707, 0.5695, 0.7189], ["O", 0.1414, 0.1671, 0.6752], ["O", 0.3279, 0.6935, 0.6293], ["Si", 0.5259, 0.652, 0.7628], ["O", 0.6564, 0.8049, 0.9656], ["O", 0.997, 0.9867, 0.9645], ["La", 0.2825, 0.3363, 0.7148], ["O", 0.8086, 0.8757, 0.8285], ["O", 0.6161, 0.139, 0.92], ["Si", 0.661, 0.0421, 0.9415], ["O", 0.597, 0.2163, 0.7297], ["O", 0.046, 0.7794, 0.7501], ["O", 0.5249, 0.5035, 0.9672], ["O", 0.6607, 0.3209, 0.6266], ["O", 0.4949, 0.4903, 0.627], ["Si", 0.9099, 0.2125, 0.7263], ["La", 0.3484, 0.3333, 0.8012], ["La", 0.2143, 0.0868, 0.8642], ["O", 0.0622, 0.2246, 0.7883], ["O", 0.0365, 0.6815, 0.6736], ["O", 0.0313, 0.3826, 0.7284], ["O", 0.3288, 0.6465, 0.9678], ["O", 0.944, 0.9601, 0.7774], ["O", 0.1825, 0.3118, 0.9623], ["O", 0.9973, 0.522, 0.6266], ["La", 0.0793, 0.4666, 0.785], ["O", 0.5525, 0.7673, 0.7371], ["La", 0.5557, 0.4608, 0.8728], ["O", 0.165, 0.3127, 0.6272], ["La", 0.3424, 0.8479, 0.6682], ["O", 0.3667, 0.4066, 0.9191], ["O", 0.0474, 0.6483, 0.809], ["Si", 0.4187, 0.0414, 0.7962], ["O", 0.8695, 0.2996, 0.8195], ["O", 0.7954, 0.1743, 0.7548], ["O", 0.8114, 0.6481, 0.9668], ["O", 0.662, 0.6264, 0.7655], ["La", 0.8721, 0.7173, 0.7889], ["La", 0.865, 0.8464, 0.9266], ["O", 0.7897, 0.1629, 0.6297], ["O", 0.581, 0.1698, 0.7848], ["Si", 0.4417, 0.6411, 0.8211], ["Si", 0.6681, 0.5042, 0.9526], ["O", 0.2045, 0.1244, 0.9178], ["O", 0.3806, 0.4934, 0.7584], ["O", 0.3297, 0.9366, 0.7699], ["O", 0.1914, 0.6542, 0.7523], ["O", 0.6681, 0.3602, 0.9651], ["O", 0.3323, 0.1042, 0.8136], ["O", 0.508, 0.0257, 0.6268], ["O", 0.8308, 0.1607, 0.6963], ["O", 0.5151, 0.9905, 0.9638], ["Si", 0.0056, 0.6668, 0.6403], ["Si", 0.05, 0.674, 0.8432], ["O", 0.5168, 0.7399, 0.7919], ["O", 0.8561, 0.6648, 0.6284], ["O", 0.6599, 0.9252, 0.92], ["O", 0.2337, 0.1739, 0.7567], ["Si", 0.5632, 0.741, 0.703], ["La", 0.6294, 0.5464, 0.6654], ["O", 0.2573, 0.7371, 0.9227], ["O", 0.5269, 0.5556, 0.8275], ["O", 0.5516, 0.8621, 0.6842]]}, "definitions": "The barrier for holes is the channel's valence edge less the insulator's, and that for electrons is the insulator's conduction edge less the channel's. By our own rule, the glass's valence edge passes over one filled level for every 20 anions, which in oxides usually puts it 0.2 to 0.7 eV under the highest, and with nitrogen can put it further. Its conduction edge passes over up to as many empty levels that are spread over fewer than ten atoms.", "run_times": ["r²SCAN and HSE06 on the channel's crystal (8 atoms): 8 s on 16 vCPUs (Intel Xeon).", "melt, quench and vibrations of the glass with PET-MAD, 6 runs (112 atoms): 1,949 to 2,708 s each on 4 vCPUs (AMD EPYC).", "r²SCAN relaxation of the glass in the DFT code, 6 runs (112 atoms): 209 to 543 s each on 16 vCPUs (AMD EPYC).", "levels of the glass in the DFT code, once with HSE06 and twice with dielectric-dependent PBE0, 6 runs (112 atoms): 307 to 638 s each on 16 vCPUs (AMD EPYC).", "melt and quench of the insulator on the channel with PET-MAD, 10 runs (278 atoms): 649 to 1,363 s each on 16 vCPUs (AMD EPYC, Intel Xeon).", "r²SCAN relaxation of the stack in the DFT code, 10 runs (374 atoms): 213 to 959 s each on 16 vCPUs (AMD EPYC, Intel Xeon)."]}